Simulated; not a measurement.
{"formula": "Pb4As2S6ICl", "space_group": "Pmn2_1", "property": "refractive index and optical absorption", "method": {"name": "r²SCAN+rVV10 by independent particles, moved to HSE06's gap, without excitons, local fields, phonons or spin–orbit coupling", "program": "dft", "known_error": "In our tests on 54 crystals with direct gaps over 1.2 eV, it missed the refractive index measured below the gap by 3% on average, while Abbe numbers were about a quarter too high, and absorption near the edge was often only half the measured."}, "notes": ["Local fields, which are strong in a molecule or a molecular ion, would lower the index most along its bonds, and can halve the birefringence. If p, d or f levels of Pb and I form a band edge, spin–orbit coupling mixes them, which can brighten a weak or forbidden transition, though not one that parity forbids, and can shrink the spread between polarisations.", "The onsets share the error of HSE06's gap. In our tests on ten halides of Tl or Pb, HSE06 without spin–orbit coupling missed the measured gap by 0.3 eV on average, either way.", "In our tests on five halides of Tl or Pb, HSE06's gap with the coupling was 0.4 to 1.0 eV narrower than the measured one.", "Coordinates of k are in the reciprocal axes of the conventional cell.", "The remaining notes are on the crystal's structure and ground state.", "Without spin–orbit coupling, the gap in r²SCAN+rVV10 of a halide of Tl or Pb is typically about 10% too narrow.", "With spin–orbit coupling a gap in r²SCAN+rVV10 is usually too narrow, so it needn't be nearer the real one than the gap without."], "caution": "Some of these results are doubtful; see the notes after them.", "values": {"refractive_index_at_long_wavelengths": 2.82, "electronic_permittivity": 7.94, "refractive_index_at_589_nm": 3.1, "refractive_index_at_589_nm_by_polarisation": {"along a": 3.0, "along b": 3.12, "along c": 3.18}, "birefringence_at_long_wavelengths": 0.133, "birefringence_at_589_nm": 0.18, "abbe_number": null, "onset_of_direct_absorption_at_1_per_μm_eV": 2.76, "onset_above_band_gap_eV": 0.26, "onset_of_direct_absorption_at_10_per_μm_eV": 3.09, "direct_absorption_at_589_nm_per_μm": 0, "efficiency_of_an_ideal_solar_cell_0.5_μm_thick_by_direct_absorption_percent": 8.0}, "structure": {"cell": {"a": 6.664, "b": 11.548, "c": 9.459}, "sites": [["Pb", "2a", 0, 0.0711, 0], ["Pb", "2a", 0, 0.1241, 0.4826], ["Pb", "2a", 0, 0.5853, 0.0571], ["Pb", "2a", 0, 0.6253, 0.5944], ["As", "2a", 0, 0.3284, 0.8222], ["As", "2a", 0, 0.8296, 0.2517], ["S", "2a", 0, 0.3481, 0.5859], ["S", "2a", 0, 0.8491, 0.487], ["S", "4b", 0.2483, 0.9561, 0.2026], ["S", "4b", 0.2506, 0.4537, 0.8682], ["I", "2a", 0, 0.2942, 0.1906], ["Cl", "2a", 0, 0.7911, 0.8983]], "relaxed_in": "r²SCAN+rVV10", "starting_structure": "a calculated one from the Materials Project"}, "ground_state": {"method": "r²SCAN+rVV10", "program": "dft", "energy_above_hull_meV_per_atom": 1, "magnetic_order": "none"}, "notes_on_the_results": {"notes": ["Every transition is moved up by 0.44 eV, which makes the least direct gap 2.56 eV, as in HSE06. The band gap in HSE06 is 2.50 eV, and without phonons nothing is absorbed between the two.", "The transition across r²SCAN+rVV10's least direct gap, at a point near k = (0, 0, 0.23), is weak: its Kane energy 2|p|²/m is 0.22 eV, as a mean over polarisations (0.00 along a, 0.00 along b and 0.66 along c). The first transition at that point whose mean Kane energy is 1 eV or more lies 0.42 eV higher.", "Some polarisation reaches 1 per μm at 2.63 eV, and at 3.02 eV all of them do, a spread of 0.40 eV. By axis, it is first reached at 3.02 eV along a, 2.75 eV along b and 2.63 eV along c. In between, the strongest absorption falls back to 1.5 per μm, at 2.74 eV.", "Up to 10 eV, the mean ε₂, smoothed by 0.1 eV, has a peak of 14 at 4.6 eV.", "The mean index rises by 0.2943 from 656 to 486 nm, for an Abbe number of 7.1, which doesn't count, since the crystal absorbs at or near those wavelengths.", "Sunlight (AM1.5G) offers 6.2 mA/cm² above the band gap of 2.50 eV, of which a film 500 nm thick on a mirror, with no reflection at its front, absorbs 3.9 by direct transitions. With only the radiative loss of a perfect absorber with that gap, a film's efficiency would be 8.0%.", "Spin–orbit coupling, which is left out, narrows the least direct gap by 0.34 eV, and may move the onsets by as much. A solar cell's efficiency could be far from this one.", "The remaining notes are on the crystal's structure and ground state.", "The ground state's band edges weren't searched for again with spin–orbit coupling, so its gap with that may be too wide."]}, "run_times": {"this_property": ["HSE06 single point with band energies (28 atoms, 18 k-points, bands at 9 k-points): 71 s on 32 vCPUs (AMD EPYC).", "r²SCAN+rVV10 single point with independent-particle optics (28 atoms, 24 k-points, 12-point k-mesh for the optics, 277 bands, k·p interpolation between the k-points): 2.0 min on 4 vCPUs (AMD EPYC).", "r²SCAN+rVV10 single point with independent-particle optics (28 atoms, 24 k-points, 1 k-point for the optics, 50 empty bands): 52 s on 16 vCPUs (AMD EPYC).", "Together these used 60 vCPU-minutes."]}}